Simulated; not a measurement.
{"material": "amorphous ZrO₂ on Ga₂AsP", "family": "amorphous insulators on silicon, germanium and other cubic channels", "design": {"channel": "Ga2AsP", "host": "Zr", "guest": "Zr", "share": 0.3, "nitrogen": 0}, "what": "one periodic stack of amorphous ZrO₂ and Ga₂AsP(001), with two interfaces", "formula": "Ga48Zr40As20O92P20", "method": "A stack is periodic, with two abrupt interfaces on Ga₂AsP(001), and has no native oxide, interlayer, hydrogen or fixed charge. Both of the channel's faces end in Ga. The insulator has just enough extra anions to take the electrons of the faces' cut bonds. The channel is an unstrained, ordered cell of eight atoms, and not a random alloy. The insulator was melted and quenched between the faces by the learned potential PET-MAD, with every mass set to 25 u, under restraints that keep the channel whole, its back bonds free of anions, the anions apart and the film unpolarised. Then r²SCAN relaxed it for up to about eight steps at one k-point, with the channel's inner planes held, and lined up the two sides by the potentials at their atoms. The insulator's edges are medians over 6 cells of the glass alone, which PET-MAD quenched and r²SCAN relaxed. They are from PBE0 with 1/ε∞ of exact exchange, in one snapshot of PET-MAD's zero-point and 300 K vibrations. The channel's edges are HSE06's at r²SCAN's lattice, with the valence edge raised as spin–orbit coupling raises r²SCAN's. The code is our DFT code, but for the channel's lattice and spin–orbit shift and the glass's ε∞, which are VASP's.", "check_against_measurements": {"summary": "This method failed its check, against internal photoemission from one group on 12 channels and photoemission from seven groups on silicon. Between channels, a change in the insulator's conduction edge over the channel's valence edge was 0.68 eV off (root mean square), where 0.5 was allowed and predicting no change gives 0.70. A change of insulator was 0.69 eV off for electrons, against 0.64, and 0.87 for holes, against 0.92. Without silica, both were about twice as far off as predicting no change. Against internal photoemission, the conduction edges of insulators other than silica lay 0.5 eV too low on silicon, on average, and 0.5 eV too high on germanium. Barriers for holes were 0.7 eV too high on average, and Al₂O₃'s and HfO₂'s on silicon 0.9 to 2.3 eV too high. Nine of the alloy channels weren't compared, SiGe among them. The channel's gap, which the barrier for electrons subtracts, is unchecked, as are the density, the permittivity and the bonds.", "properties": {}}, "caveats": ["The potential feels no long-range field, and it sets where the ions near the interface end up, and so the interface's dipole. Melting eight pairs again in r²SCAN moved their mean barriers by up to 0.7 eV, and the standard errors leave that out.", "A stack has a gap if r²SCAN gives it over 0.3 eV at its one k-point. The others are averaged in, and the mean is unsound if they are the majority.", "By our own rule, a cell is partly crystallised if its cations' strongest Bragg peak is over half a perfect crystal's. Glassy ones have 0.15 to 0.4 of it, and some lie between.", "The hybrid's gaps of these glasses can miss those of real films by about 2 eV either way. Silica's is 9.9 eV against a measured 8.9 (Afanas'ev and Stesmans, 2000)."], "this_stack": {"electron_barrier_ev": 1.163, "hole_barrier_ev": 2.47, "r2scan_gap_at_one_k_point_ev": 2.127}, "mean_of_all_stacks": {"electron_barrier_ev": 1.178, "hole_barrier_ev": 2.454, "percent_with_a_gap": 100.0}, "partly_crystallised": false, "strongest_bragg_peak_of_the_cations": 0.203, "mean_atom_of_the_channel_faces": {"bonds_to_insulator_anions": 2.0, "bonds_to_insulator_cations": 0.125, "bonds_along_the_face": 0.0, "share_with_under_four_bonds": 0.0}, "largest_force_left_ev_angstrom": 0.138, "quench_ps": 13.8, "structure_from_learned_potential": {"lattice_angstrom": [[11.115, 0.0, 0.0], [0.0, 11.115, 0.0], [0.0, 0.0, 30.353]], "sites_fractional": [["Ga", 0.0316, 0.0055, 0.4605], ["Ga", 0.2396, 0.251, 0.4556], ["Ga", 0.9976, 0.5342, 0.4515], ["Ga", 0.2208, 0.7324, 0.4606], ["Ga", 0.526, 0.0185, 0.4654], ["Ga", 0.7435, 0.2479, 0.461], ["Ga", 0.5182, 0.5049, 0.4547], ["Ga", 0.7113, 0.7342, 0.457], ["P", 0.1206, 0.3857, 0.4139], ["As", 0.3804, 0.1252, 0.4161], ["P", 0.1335, 0.876, 0.4115], ["As", 0.3642, 0.616, 0.4131], ["P", 0.6334, 0.3744, 0.4126], ["As", 0.8828, 0.1246, 0.4177], ["P", 0.6154, 0.8806, 0.4146], ["As", 0.8608, 0.6407, 0.4062], ["Ga", 0.0035, 0.2508, 0.3683], ["Ga", 0.2517, 0.0021, 0.3667], ["Ga", 0.0065, 0.7567, 0.3653], ["Ga", 0.2437, 0.4978, 0.3651], ["Ga", 0.5053, 0.2501, 0.3673], ["Ga", 0.748, 0.002, 0.3692], ["Ga", 0.4965, 0.7482, 0.3685], ["Ga", 0.7474, 0.5006, 0.3643], ["P", 0.125, 0.125, 0.3204], ["As", 0.375, 0.375, 0.3204], ["P", 0.125, 0.625, 0.3204], ["As", 0.375, 0.875, 0.3204], ["P", 0.625, 0.125, 0.3204], ["As", 0.875, 0.375, 0.3204], ["P", 0.625, 0.625, 0.3204], ["As", 0.875, 0.875, 0.3204], ["Ga", 0.0044, 0.0, 0.2747], ["Ga", 0.2456, 0.25, 0.2747], ["Ga", 0.0044, 0.5, 0.2747], ["Ga", 0.2456, 0.75, 0.2747], ["Ga", 0.5044, 0.0, 0.2747], ["Ga", 0.7456, 0.25, 0.2747], ["Ga", 0.5044, 0.5, 0.2747], ["Ga", 0.7456, 0.75, 0.2747], ["P", 0.125, 0.375, 0.2289], ["As", 0.375, 0.125, 0.2289], ["P", 0.125, 0.875, 0.2289], ["As", 0.375, 0.625, 0.2289], ["P", 0.625, 0.375, 0.2289], ["As", 0.875, 0.125, 0.2289], ["P", 0.625, 0.875, 0.2289], ["As", 0.875, 0.625, 0.2289], ["Ga", 0.0044, 0.25, 0.1831], ["Ga", 0.2456, 0.0, 0.1831], ["Ga", 0.0044, 0.75, 0.1831], ["Ga", 0.2456, 0.5, 0.1831], ["Ga", 0.5044, 0.25, 0.1831], ["Ga", 0.7456, 0.0, 0.1831], ["Ga", 0.5044, 0.75, 0.1831], ["Ga", 0.7456, 0.5, 0.1831], ["P", 0.125, 0.125, 0.1373], ["As", 0.375, 0.375, 0.1373], ["P", 0.125, 0.625, 0.1373], ["As", 0.375, 0.875, 0.1373], ["P", 0.625, 0.125, 0.1373], ["As", 0.875, 0.375, 0.1373], ["P", 0.625, 0.625, 0.1373], ["As", 0.875, 0.875, 0.1373], ["Ga", 0.0099, 0.9983, 0.0922], ["Ga", 0.2525, 0.2459, 0.0922], ["Ga", 0.9998, 0.51, 0.0911], ["Ga", 0.2431, 0.7517, 0.0918], ["Ga", 0.5118, 0.9947, 0.0906], ["Ga", 0.7526, 0.2447, 0.0924], ["Ga", 0.5069, 0.4976, 0.0915], ["Ga", 0.7475, 0.7481, 0.0866], ["P", 0.1324, 0.3826, 0.0531], ["As", 0.4005, 0.1324, 0.0438], ["P", 0.1396, 0.8895, 0.0445], ["As", 0.3746, 0.6273, 0.0481], ["P", 0.6348, 0.3704, 0.0472], ["As", 0.8912, 0.1273, 0.0473], ["P", 0.6279, 0.8777, 0.0387], ["As", 0.8848, 0.6352, 0.0359], ["Ga", 0.0211, 0.2675, 0.0056], ["Ga", 0.2958, 0.9945, 0.9985], ["Ga", 0.0014, 0.8044, 0.9946], ["Ga", 0.2385, 0.5059, 0.0051], ["Ga", 0.5587, 0.2248, 0.9946], ["Ga", 0.7655, 0.0111, 0.998], ["Ga", 0.4825, 0.7564, 0.9978], ["Ga", 0.7795, 0.4627, 0.0009], ["O", 0.516, 0.7123, 0.6596], ["O", 0.0632, 0.0837, 0.5886], ["O", 0.6525, 0.2478, 0.6933], ["O", 0.298, 0.2819, 0.5123], ["Zr", 0.8461, 0.4298, 0.5457], ["O", 0.2639, 0.5262, 0.5429], ["Zr", 0.3731, 0.9903, 0.7047], ["O", 0.1328, 0.9742, 0.8759], ["O", 0.9694, 0.9212, 0.7366], ["O", 0.5872, 0.5031, 0.71], ["Zr", 0.4676, 0.7157, 0.7288], ["O", 0.5303, 0.6351, 0.9611], ["O", 0.5697, 0.0041, 0.701], ["O", 0.811, 0.7637, 0.5937], ["O", 0.871, 0.2918, 0.8138], ["O", 0.3192, 0.446, 0.9521], ["O", 0.0435, 0.8107, 0.5919], ["O", 0.0334, 0.6939, 0.6817], ["O", 0.8927, 0.1317, 0.6724], ["Zr", 0.8264, 0.4671, 0.8455], ["O", 0.9856, 0.2084, 0.7519], ["O", 0.6912, 0.4358, 0.9497], ["O", 0.6481, 0.1222, 0.482], ["O", 0.7161, 0.522, 0.5808], ["O", 0.4491, 0.8845, 0.7533], ["O", 0.5747, 0.7476, 0.857], ["O", 0.3473, 0.9937, 0.64], ["O", 0.9093, 0.1251, 0.9091], ["Zr", 0.0057, 0.6949, 0.8161], ["O", 0.1683, 0.1654, 0.8163], ["Zr", 0.4941, 0.3431, 0.706], ["O", 0.3851, 0.6393, 0.7864], ["Zr", 0.9676, 0.5153, 0.6832], ["O", 0.2071, 0.0086, 0.7377], ["O", 0.4543, 0.3862, 0.7741], ["Zr", 0.3291, 0.2384, 0.7899], ["O", 0.5182, 0.2552, 0.5672], ["O", 0.7917, 0.9031, 0.6738], ["O", 0.6893, 0.9203, 0.7974], ["O", 0.1772, 0.3578, 0.8878], ["O", 0.1174, 0.455, 0.7097], ["Zr", 0.7425, 0.8122, 0.8506], ["O", 0.014, 0.9109, 0.5085], ["O", 0.2256, 0.3101, 0.5912], ["O", 0.3319, 0.8584, 0.8554], ["O", 0.8496, 0.4292, 0.723], ["O", 0.2982, 0.7987, 0.6968], ["Zr", 0.1828, 0.1662, 0.5454], ["O", 0.8073, 0.6348, 0.668], ["Zr", 0.3951, 0.3845, 0.5663], ["Zr", 0.4427, 0.6509, 0.5317], ["Zr", 0.1208, 0.4734, 0.5739], ["O", 0.5462, 0.7674, 0.5704], ["O", 0.4735, 0.4683, 0.5121], ["Zr", 0.2263, 0.9816, 0.818], ["O", 0.1285, 0.1351, 0.4819], ["O", 0.581, 0.6477, 0.4802], ["Zr", 0.1294, 0.8108, 0.7269], ["O", 0.3627, 0.8536, 0.9722], ["Zr", 0.4171, 0.6876, 0.8508], ["O", 0.0777, 0.8287, 0.9392], ["Zr", 0.1762, 0.9291, 0.6077], ["Zr", 0.7058, 0.086, 0.6656], ["Zr", 0.8115, 0.2696, 0.9225], ["Zr", 0.9213, 0.7991, 0.6449], ["Zr", 0.5146, 0.4765, 0.9358], ["O", 0.0814, 0.9268, 0.6648], ["O", 0.1199, 0.5757, 0.9702], ["Zr", 0.247, 0.8669, 0.9149], ["O", 0.7843, 0.1756, 0.6002], ["Zr", 0.2212, 0.3524, 0.6644], ["O", 0.9862, 0.3979, 0.634], ["Zr", 0.9615, 0.2134, 0.6178], ["Zr", 0.3485, 0.6492, 0.6397], ["Zr", 0.8065, 0.2521, 0.755], ["Zr", 0.2828, 0.2516, 0.9284], ["Zr", 0.7917, 0.8738, 0.7421], ["O", 0.6973, 0.3397, 0.8738], ["O", 0.7667, 0.912, 0.9004], ["O", 0.8306, 0.6462, 0.8533], ["O", 0.5977, 0.0278, 0.6083], ["O", 0.9845, 0.4918, 0.8127], ["O", 0.4041, 0.3526, 0.6473], ["O", 0.2018, 0.5262, 0.6311], ["O", 0.8058, 0.7568, 0.5038], ["O", 0.8807, 0.4648, 0.4855], ["O", 0.7597, 0.0723, 0.7396], ["O", 0.4494, 0.5558, 0.5939], ["Zr", 0.1796, 0.5407, 0.9115], ["O", 0.8899, 0.9196, 0.9728], ["O", 0.1191, 0.1987, 0.6649], ["O", 0.2967, 0.3304, 0.7238], ["O", 0.8906, 0.3443, 0.9787], ["O", 0.6921, 0.1467, 0.9686], ["O", 0.41, 0.2718, 0.8502], ["O", 0.9313, 0.8531, 0.8447], ["O", 0.3086, 0.7924, 0.5992], ["O", 0.3531, 0.5703, 0.7021], ["O", 0.1517, 0.2395, 0.9691], ["O", 0.2834, 0.0517, 0.9394], ["Zr", 0.7296, 0.5709, 0.7389], ["O", 0.1021, 0.6418, 0.8665], ["Zr", 0.2514, 0.5127, 0.7554], ["O", 0.392, 0.0645, 0.8058], ["Zr", 0.9583, 0.7552, 0.5323], ["O", 0.0776, 0.6593, 0.4834], ["O", 0.3094, 0.6732, 0.9066], ["O", 0.4697, 0.2832, 0.9473], ["O", 0.8643, 0.7095, 0.7643], ["O", 0.6943, 0.4764, 0.7959], ["Zr", 0.455, 0.9304, 0.5839], ["Zr", 0.6704, 0.6642, 0.6139], ["Zr", 0.5705, 0.0514, 0.7694], ["O", 0.9738, 0.5718, 0.5609], ["O", 0.5124, 0.0018, 0.5271], ["O", 0.3303, 0.7636, 0.5043], ["O", 0.4899, 0.5096, 0.8712], ["O", 0.208, 0.3919, 0.8019], ["O", 0.0046, 0.3191, 0.556], ["O", 0.7511, 0.2859, 0.5213], ["Zr", 0.0571, 0.322, 0.8317], ["O", 0.433, 0.1586, 0.7331], ["O", 0.6324, 0.2159, 0.7909], ["Zr", 0.0418, 0.0858, 0.712], ["O", 0.936, 0.3748, 0.8888], ["Zr", 0.6435, 0.1464, 0.5528], ["O", 0.1277, 0.6448, 0.7611], ["Zr", 0.5556, 0.3591, 0.8299], ["Zr", 0.9483, 0.9481, 0.9043], ["O", 0.6468, 0.7365, 0.738], ["O", 0.2822, 0.0233, 0.5605], ["O", 0.133, 0.8409, 0.794]]}, "structure_after_r2scan": {"lattice_angstrom": [[11.115, 0.0, 0.0], [0.0, 11.115, 0.0], [0.0, 0.0, 30.353]], "sites_fractional": [["Ga", 0.0343, 0.9994, 0.4591], ["Ga", 0.2311, 0.2536, 0.4544], ["Ga", 0.9915, 0.5229, 0.4526], ["Ga", 0.2203, 0.7291, 0.4612], ["Ga", 0.5212, 0.0186, 0.4642], ["Ga", 0.7459, 0.2479, 0.4651], ["Ga", 0.5194, 0.5017, 0.4544], ["Ga", 0.7114, 0.7346, 0.4594], ["P", 0.1153, 0.3842, 0.4119], ["As", 0.3769, 0.1288, 0.4164], ["P", 0.1353, 0.8715, 0.4105], ["As", 0.3643, 0.6135, 0.4135], ["P", 0.6366, 0.3717, 0.4134], ["As", 0.8803, 0.1212, 0.4193], ["P", 0.6152, 0.8792, 0.4151], ["As", 0.8597, 0.6393, 0.4084], ["Ga", 0.9997, 0.2464, 0.368], ["Ga", 0.2517, 0.0025, 0.3666], ["Ga", 0.005, 0.7539, 0.3656], ["Ga", 0.2425, 0.4974, 0.3649], ["Ga", 0.506, 0.2502, 0.3677], ["Ga", 0.7464, 0.0012, 0.3695], ["Ga", 0.4967, 0.747, 0.3688], ["Ga", 0.7468, 0.5005, 0.3649], ["P", 0.125, 0.125, 0.3204], ["As", 0.375, 0.375, 0.3204], ["P", 0.125, 0.625, 0.3204], ["As", 0.375, 0.875, 0.3204], ["P", 0.625, 0.125, 0.3204], ["As", 0.875, 0.375, 0.3204], ["P", 0.625, 0.625, 0.3204], ["As", 0.875, 0.875, 0.3204], ["Ga", 0.0044, 0.0, 0.2747], ["Ga", 0.2456, 0.25, 0.2747], ["Ga", 0.0044, 0.5, 0.2747], ["Ga", 0.2456, 0.75, 0.2747], ["Ga", 0.5044, 0.0, 0.2747], ["Ga", 0.7456, 0.25, 0.2747], ["Ga", 0.5044, 0.5, 0.2747], ["Ga", 0.7456, 0.75, 0.2747], ["P", 0.125, 0.375, 0.2289], ["As", 0.375, 0.125, 0.2289], ["P", 0.125, 0.875, 0.2289], ["As", 0.375, 0.625, 0.2289], ["P", 0.625, 0.375, 0.2289], ["As", 0.875, 0.125, 0.2289], ["P", 0.625, 0.875, 0.2289], ["As", 0.875, 0.625, 0.2289], ["Ga", 0.0044, 0.25, 0.1831], ["Ga", 0.2456, 0.0, 0.1831], ["Ga", 0.0044, 0.75, 0.1831], ["Ga", 0.2456, 0.5, 0.1831], ["Ga", 0.5044, 0.25, 0.1831], ["Ga", 0.7456, 0.0, 0.1831], ["Ga", 0.5044, 0.75, 0.1831], ["Ga", 0.7456, 0.5, 0.1831], ["P", 0.125, 0.125, 0.1373], ["As", 0.375, 0.375, 0.1373], ["P", 0.125, 0.625, 0.1373], ["As", 0.375, 0.875, 0.1373], ["P", 0.625, 0.125, 0.1373], ["As", 0.875, 0.375, 0.1373], ["P", 0.625, 0.625, 0.1373], ["As", 0.875, 0.875, 0.1373], ["Ga", 0.0089, 0.9987, 0.0918], ["Ga", 0.2504, 0.2459, 0.0919], ["Ga", 0.999, 0.5094, 0.0908], ["Ga", 0.2419, 0.7518, 0.0912], ["Ga", 0.5087, 0.9953, 0.0902], ["Ga", 0.7509, 0.2446, 0.0922], ["Ga", 0.5055, 0.4985, 0.0912], ["Ga", 0.7442, 0.7469, 0.0865], ["P", 0.1258, 0.3769, 0.0523], ["As", 0.3901, 0.1271, 0.043], ["P", 0.1341, 0.8865, 0.0433], ["As", 0.3686, 0.6226, 0.047], ["P", 0.6287, 0.3675, 0.0471], ["As", 0.8856, 0.124, 0.0464], ["P", 0.6183, 0.8723, 0.0387], ["As", 0.8781, 0.6293, 0.0356], ["Ga", 0.0144, 0.2626, 0.0034], ["Ga", 0.2849, 0.9912, 0.9955], ["Ga", 0.992, 0.7964, 0.9953], ["Ga", 0.231, 0.4999, 0.0043], ["Ga", 0.5447, 0.2227, 0.9958], ["Ga", 0.7546, 0.0045, 0.9994], ["Ga", 0.47, 0.7527, 0.9954], ["Ga", 0.771, 0.4569, 0.9993], ["O", 0.4811, 0.7005, 0.661], ["O", 0.0435, 0.0752, 0.5832], ["O", 0.624, 0.2371, 0.6969], ["O", 0.265, 0.3041, 0.5116], ["Zr", 0.8347, 0.4309, 0.5525], ["O", 0.2708, 0.539, 0.5396], ["Zr", 0.3366, 0.9716, 0.7028], ["O", 0.1037, 0.9621, 0.8751], ["O", 0.9308, 0.8992, 0.7233], ["O", 0.5313, 0.4962, 0.7188], ["Zr", 0.4295, 0.6944, 0.7281], ["O", 0.5183, 0.6325, 0.958], ["O", 0.5241, 0.9986, 0.6977], ["O", 0.7854, 0.76, 0.6038], ["O", 0.8578, 0.2702, 0.812], ["O", 0.3061, 0.4429, 0.9503], ["O", 0.0121, 0.8172, 0.5902], ["O", 0.9736, 0.6928, 0.6772], ["O", 0.8805, 0.0493, 0.6555], ["Zr", 0.7948, 0.4457, 0.8446], ["O", 0.9182, 0.184, 0.7354], ["O", 0.6782, 0.4299, 0.9488], ["O", 0.6402, 0.1251, 0.4824], ["O", 0.7002, 0.5289, 0.5775], ["O", 0.4184, 0.8708, 0.7523], ["O", 0.5398, 0.7337, 0.8519], ["O", 0.3232, 0.981, 0.6378], ["O", 0.8821, 0.1082, 0.91], ["Zr", 0.9716, 0.6763, 0.8159], ["O", 0.1254, 0.1552, 0.8145], ["Zr", 0.4628, 0.3242, 0.7084], ["O", 0.3389, 0.618, 0.7837], ["Zr", 0.9127, 0.5022, 0.6755], ["O", 0.1697, 0.0027, 0.7373], ["O", 0.4256, 0.3536, 0.7778], ["Zr", 0.2912, 0.2235, 0.7886], ["O", 0.5008, 0.2451, 0.5653], ["O", 0.728, 0.8765, 0.6758], ["O", 0.6584, 0.9059, 0.798], ["O", 0.1544, 0.3559, 0.8887], ["O", 0.076, 0.4487, 0.6983], ["Zr", 0.7118, 0.7949, 0.851], ["O", 0.0282, 0.8983, 0.5061], ["O", 0.2237, 0.306, 0.5897], ["O", 0.2948, 0.8415, 0.8507], ["O", 0.819, 0.4175, 0.7232], ["O", 0.2649, 0.7863, 0.6979], ["Zr", 0.1633, 0.1691, 0.5446], ["O", 0.7415, 0.5924, 0.6729], ["Zr", 0.3917, 0.382, 0.5646], ["Zr", 0.4379, 0.6467, 0.5299], ["Zr", 0.1232, 0.4654, 0.5608], ["O", 0.5253, 0.7637, 0.5721], ["O", 0.4741, 0.4599, 0.5113], ["Zr", 0.1855, 0.9678, 0.8154], ["O", 0.1258, 0.1326, 0.4799], ["O", 0.5813, 0.6445, 0.4807], ["Zr", 0.0903, 0.7916, 0.7233], ["O", 0.3496, 0.8488, 0.9696], ["Zr", 0.3829, 0.6724, 0.8471], ["O", 0.062, 0.818, 0.939], ["Zr", 0.1577, 0.9236, 0.6017], ["Zr", 0.6732, 0.0647, 0.666], ["Zr", 0.7884, 0.2554, 0.9243], ["Zr", 0.8987, 0.8396, 0.6466], ["Zr", 0.501, 0.4728, 0.9344], ["O", 0.0812, 0.9178, 0.6622], ["O", 0.1061, 0.5705, 0.972], ["Zr", 0.2276, 0.8611, 0.913], ["O", 0.7501, 0.1672, 0.605], ["Zr", 0.199, 0.3494, 0.6596], ["O", 0.8973, 0.386, 0.6246], ["Zr", 0.9304, 0.198, 0.6124], ["Zr", 0.323, 0.6381, 0.6354], ["Zr", 0.7614, 0.2449, 0.7575], ["Zr", 0.2745, 0.2461, 0.9249], ["Zr", 0.7515, 0.8522, 0.7419], ["O", 0.6702, 0.3167, 0.8752], ["O", 0.7398, 0.8895, 0.9023], ["O", 0.7913, 0.6241, 0.8536], ["O", 0.5717, 0.018, 0.6077], ["O", 0.9522, 0.4797, 0.8133], ["O", 0.3846, 0.3463, 0.6491], ["O", 0.1786, 0.5128, 0.6221], ["O", 0.8034, 0.7626, 0.5071], ["O", 0.8854, 0.4527, 0.4907], ["O", 0.7172, 0.0523, 0.737], ["O", 0.4414, 0.5481, 0.594], ["Zr", 0.1582, 0.5358, 0.9124], ["O", 0.8763, 0.9096, 0.9737], ["O", 0.0745, 0.205, 0.6597], ["O", 0.2591, 0.3227, 0.7223], ["O", 0.8787, 0.3362, 0.978], ["O", 0.6774, 0.1406, 0.9704], ["O", 0.3686, 0.2515, 0.8552], ["O", 0.9004, 0.833, 0.8455], ["O", 0.2819, 0.7821, 0.5965], ["O", 0.3036, 0.5603, 0.6975], ["O", 0.1443, 0.232, 0.9674], ["O", 0.27, 0.045, 0.9361], ["Zr", 0.6908, 0.5528, 0.7387], ["O", 0.0777, 0.6287, 0.8651], ["Zr", 0.2013, 0.4986, 0.7502], ["O", 0.3483, 0.0516, 0.8057], ["Zr", 0.962, 0.7466, 0.5303], ["O", 0.0808, 0.6457, 0.4845], ["O", 0.2889, 0.6658, 0.9055], ["O", 0.4571, 0.2791, 0.9476], ["O", 0.824, 0.6945, 0.7668], ["O", 0.6707, 0.4291, 0.7931], ["Zr", 0.4326, 0.9255, 0.5807], ["Zr", 0.646, 0.6595, 0.6174], ["Zr", 0.5357, 0.031, 0.7674], ["O", 0.9731, 0.5657, 0.5621], ["O", 0.5029, 0.9974, 0.5252], ["O", 0.3314, 0.7679, 0.5037], ["O", 0.4688, 0.4928, 0.8694], ["O", 0.1751, 0.3809, 0.7998], ["O", 0.0079, 0.3023, 0.5566], ["O", 0.7505, 0.2779, 0.5264], ["Zr", 0.0326, 0.314, 0.8354], ["O", 0.3938, 0.1457, 0.7336], ["O", 0.5984, 0.1865, 0.7953], ["Zr", 0.015, 0.0708, 0.7045], ["O", 0.908, 0.3607, 0.8885], ["Zr", 0.6287, 0.1374, 0.5528], ["O", 0.0791, 0.6285, 0.757], ["Zr", 0.5213, 0.3297, 0.8336], ["Zr", 0.9216, 0.932, 0.905], ["O", 0.6076, 0.7193, 0.7408], ["O", 0.267, 0.0227, 0.5583], ["O", 0.0893, 0.8278, 0.7897]]}, "definitions": "The barrier for holes is the channel's valence edge less the insulator's, and that for electrons is the insulator's conduction edge less the channel's. By our own rule, the glass's valence edge passes over one filled level for every 20 anions, which in oxides usually puts it 0.2 to 0.7 eV under the highest, and with nitrogen can put it further. Its conduction edge passes over up to as many empty levels that are spread over fewer than ten atoms.", "run_times": ["r²SCAN and HSE06 on the channel's crystal in our DFT code (8 atoms): 49 s on 16 vCPUs (AMD EPYC).", "melt, quench and vibrations of the glass with PET-MAD, 6 runs (99 atoms): 888 to 1,535 s each on 4 vCPUs (AMD EPYC, Intel Xeon).", "r²SCAN relaxation of the glass in our DFT code, 6 runs (99 atoms): 70 to 394 s each on 16 vCPUs (AMD EPYC, Intel Xeon).", "levels of the glass in our DFT code, once with HSE06 and twice with dielectric-dependent PBE0, 6 runs (99 atoms): 195 to 486 s each on 16 vCPUs (AMD EPYC, Intel Xeon).", "melt and quench of the insulator on the channel with PET-MAD, 10 runs (220 atoms): 690 to 1,530 s each on 16 vCPUs (AMD EPYC, Intel Xeon).", "r²SCAN relaxation of the stack in our DFT code, 10 runs (220 atoms): 178 to 397 s each on 16 vCPUs (AMD EPYC, Intel Xeon)."]}